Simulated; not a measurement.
{"formula": "AcFeCoB2", "space_group": "I-4m2", "property": "relaxed structure and formation energy", "method": {"name": "r²SCAN", "program": "dft", "known_error": "On magnetic metals in our tests, it missed measured formation enthalpies by 0.08 eV per atom and volumes by 2% on average."}, "notes": ["A learned potential took the relaxation's first steps, and DFT finished it. No distortion of lower symmetry was looked for, except any that an order of spins or orbitals brings, so the crystal may be unstable against one.", "The values with spin–orbit coupling rest on a further run, with no atom moved and the spins started along c. All the others leave it out.", "The hull is built from a list of measured and predicted phases of these elements, in the same method. Most of those were relaxed by a learned potential and then loosely by DFT, which in a few left the potential's cell as it was.", "In our tests the cohesive energies of 22 transition metals missed by 0.4 eV per atom on average, and a compound carries its elements' errors in proportion.", "The states at the Fermi level are averaged over about 0.1 eV.", "Our list of phases has no other structure of this formula, so none was compared.", "r²SCAN puts the magnetic metals Cr, Fe and Co too low in energy beside many of their compounds, so one that has been made can seem unstable, most of all where that element is among its competing phases. In our tests, the formation energies of CoSb, Co₂P, Zr₂Co, HfCo₂, FeGe, FeSi and Cr₃Si lay about 0.1 to 0.2 eV per atom above measured ones, but those of Pt's alloys with Cr or Fe (CrPt₃, FePt, FePt₃ and Fe₃Pt) lay about as far below.", "Actinium has no stable isotope, so this crystal is radioactive."], "caution": "Some of these results are doubtful; see the notes after them.", "structure": {"cell": {"a": 3.692, "c": 10.483}, "sites": [["Ac", "2a", 0, 0, 0], ["Fe", "2c", 0, 0.5, 0.25], ["Co", "2d", 0, 0.5, 0.75], ["B", "4e", 0, 0, 0.3198]], "relaxed_in": "r²SCAN", "before_relaxation": {"source": "a calculated one from the Alexandria database", "space_group": "I-4m2", "cell": {"a": 3.711, "c": 10.401}, "sites": [["Ac", "2a", 0, 0, 0], ["Fe", "2c", 0, 0.5, 0.25], ["Co", "2d", 0, 0.5, 0.75], ["B", "4e", 0, 0, 0.3203]]}}, "values": {"formation_energy_eV_per_atom": -0.252, "energy_above_hull_meV_per_atom": 121, "cohesive_energy_eV_per_atom": 5.31, "band_gap_eV": 0.0, "states_at_fermi_level_per_eV_per_atom": 0.39, "unenhanced_sommerfeld_coefficient_mJ_per_K2_per_mol_of_atoms": 0.91, "density_g_per_cm3": 8.44, "volume_Å3_per_atom": 14.29, "magnetic_order": "ferrimagnetic", "kind_of_order_is_decided_in_this_method": false, "net_moment_μB_per_formula_unit": 0.22, "formation_energy_with_spin_orbit_eV_per_atom": -0.256, "band_gap_with_spin_orbit_eV": 0.0, "states_at_fermi_level_with_spin_orbit_per_eV_per_atom": 0.37, "dimensions_of_bonding": 3, "is_polar": false, "nearest_neighbours_Å": {"Co–B": 1.99, "Fe–B": 1.99, "Ac–Fe": 3.21}, "neighbours": {"Ac": "4 Fe at 3.21 Å, 4 Co at 3.21 Å, 10 B (8 at 3.22 and 2 at 3.35 Å) and 4 Ac at 3.69 Å", "Fe": "4 B at 1.99 Å, 4 Co at 2.61 Å and 4 Ac at 3.21 Å", "Co": "4 B at 1.99 Å, 4 Fe at 2.61 Å and 4 Ac at 3.21 Å", "B": "2 Fe at 1.99 Å, 2 Co at 1.99 Å and 5 Ac (4 at 3.22 and 1 at 3.35 Å)"}, "shortest_distances_of_other_pairs_Å": {"Fe–Fe": 3.69, "Co–Co": 3.69}, "lowest_mixture_of_other_formulas": [{"formula": "AcB6", "space_group": "Pm-3m", "share_of_atoms": 0.467, "formation_energy_eV_per_atom": -0.607, "structure_is_by_analogy": true}, {"formula": "FeCo", "space_group": "Pm-3m", "share_of_atoms": 0.4, "formation_energy_eV_per_atom": -0.219, "structure_is_from": "the Materials Project"}, {"formula": "Ac", "space_group": "P6_3/mmc", "share_of_atoms": 0.133, "formation_energy_eV_per_atom": -0.018, "lies_below_the_elements_reference": true, "structure_is_from": "the Materials Project"}], "energy_above_that_mixture_meV_per_atom": 121}, "notes_on_the_results": {"notes": ["The formation energy is relative to fcc Ac, ferromagnetic bcc Fe, ferromagnetic fcc Co (lower in r²SCAN than its usual form) and α-rhombohedral B.", "The magnetic order is undecided, since the lowest states are too close to rank with confidence. DFT often gives a metal weak moments that the real one lacks, so this one's may not be real."]}, "run_times": {"relaxation_and_ground_state": ["The learned potential PET-OMat, first guess at the structure, which DFT may not use (5 atoms): 12 s on 4 vCPUs (AMD EPYC).", "r²SCAN single point, 19 runs: from 6 s (5 atoms, 800 k-points, light settings) to 1.7 min (5 atoms, 1,200 k-points, spin-polarised) on 4 vCPUs (AMD EPYC), summing to 11 min.", "r²SCAN single point, 6 runs (spin-polarised, light settings): from 45 s (10 atoms, 400 k-points) to 9.2 min (20 atoms, 256 k-points) on 16 vCPUs (Intel Xeon), summing to 19 min.", "r²SCAN relaxation, 4 runs (5 atoms, 512 k-points): from 42 s (spin-polarised, 2 steps) to 2.5 min (spin-polarised, 9 steps) on 4 vCPUs, summing to 5.9 min.", "r²SCAN single point with band energies (5 atoms, 1,200 k-points, bands at 284 k-points, spin-polarised): 42 s on 16 vCPUs (Intel Xeon).", "r²SCAN single point with density of states, 2 runs (5 atoms, 243 k-points, 1,944-point k-mesh for the density of states, spin-polarised): 21 to 23 s each on 4 vCPUs (AMD EPYC).", "r²SCAN+SOC single point with density of states (5 atoms, 243 k-points, 1,944-point k-mesh for the density of states): 50 s on 16 vCPUs (Intel Xeon).", "Together these used 6.5 vCPU-hours."]}}